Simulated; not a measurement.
{"formula": "C16H15AgClN3", "space_group": "P-1", "property": "electric field gradients and quadrupole couplings", "method": {"name": "r²SCAN+rVV10", "program": "dft", "known_error": "In our tests on 74 crystals, 83 quadrupole couplings of various elements lay typically 10% from the measured ones, and within 25% four times in five, though small ones can be far off."}, "notes": ["The gradients are for atoms at rest. Vzz is the tensor's principal value of largest size. A coupling is the size of eQVzz/h, for the isotope's tabulated quadrupole moment Q (Stone, IAEA, INDC(NDS)-0833, 2021). A site's number counts its element's sites in the structure's order.", "Our tests had no ²H, and no ¹⁴N in a molecule. Where water or a CH₃, NH₃ or NH₄ group turns, a measured coupling is an average, and can be far smaller.", "The remaining notes are on the crystal's structure and ground state.", "r²SCAN+rVV10 puts Cu's and Ag's filled d levels too high, so such a compound's gap is typically 0.6 to 1.1 eV too narrow, and can close."], "caution": "Some of these results are doubtful; see the notes after them.", "structure": {"cell": {"a": 5.941, "b": 11.544, "c": 11.872, "alpha": 111.15, "beta": 102.41, "gamma": 90.87}, "sites": [["Ag", "2i", 0.1751, 0.4972, 0.1208], ["C", "2i", 0.0134, 0.1581, 0.4802], ["C", "2i", 0.0325, 0.3182, 0.0036], ["C", "2i", 0.0179, 0.966, 0.26], ["C", "2i", 0.1497, 0.7587, 0.99], ["C", "2i", 0.1872, 0.9803, 0.7255], ["C", "2i", 0.1878, 0.8839, 0.614], ["C", "2i", 0.2174, 0.1039, 0.4639], ["C", "2i", 0.2206, 0.0069, 0.3534], ["C", "2i", 0.273, 0.274, 0.8452], ["C", "2i", 0.2905, 0.3558, 0.3723], ["C", "2i", 0.2598, 0.6135, 0.8012], ["C", "2i", 0.2919, 0.7297, 0.8989], ["C", "2i", 0.4, 0.2093, 0.1797], ["C", "2i", 0.4328, 0.3253, 0.2775], ["C", "2i", 0.3948, 0.5869, 0.7151], ["C", "2i", 0.4654, 0.8176, 0.9069], ["N", "2i", 0.0267, 0.8687, 0.1462], ["N", "2i", 0.1022, 0.2442, 0.9042], ["N", "2i", 0.1819, 0.8707, 0.0833], ["H", "2i", 0.0082, 0.2344, 0.5656], ["H", "2i", 0.1262, 0.2969, 0.3372], ["H", "2i", 0.1265, 0.5429, 0.7917], ["H", "2i", 0.1964, 0.2488, 0.7467], ["H", "2i", 0.255, 0.4536, 0.4006], ["H", "2i", 0.2664, 0.1391, 0.1707], ["H", "2i", 0.3425, 0.0115, 0.8002], ["H", "2i", 0.3207, 0.3742, 0.8892], ["H", "2i", 0.3451, 0.8399, 0.6014], ["H", "2i", 0.3746, 0.1384, 0.537], ["H", "2i", 0.3756, 0.9615, 0.3386], ["H", "2i", 0.3832, 0.3414, 0.4558], ["H", "2i", 0.4262, 0.2256, 0.8579], ["H", "2i", 0.3685, 0.4953, 0.6416], ["H", "2i", 0.4949, 0.9078, 0.9825], ["Cl", "2i", 0.3151, 0.6875, 0.2881]], "relaxed_in": "r²SCAN+rVV10", "starting_structure": "a measured one from the Crystallography Open Database"}, "values": {"sites": {"Ag": {"Vzz_1e21_V_per_m2": -27.1, "asymmetry": 0.2}, "C1": {"Vzz_1e21_V_per_m2": 3.33, "asymmetry": 0.02}, "C2": {"Vzz_1e21_V_per_m2": -4.58, "asymmetry": 0.55}, "C3": {"Vzz_1e21_V_per_m2": -3.07, "asymmetry": 0.9}, "C4": {"Vzz_1e21_V_per_m2": -1.92, "asymmetry": 0.45}, "C5": {"Vzz_1e21_V_per_m2": 2.7, "asymmetry": 0.28}, "C6": {"Vzz_1e21_V_per_m2": 3.1, "asymmetry": 0.12}, "C7": {"Vzz_1e21_V_per_m2": 3.16, "asymmetry": 0.08}, "C8": {"Vzz_1e21_V_per_m2": 2.88, "asymmetry": 0.3}, "C9": {"Vzz_1e21_V_per_m2": 4.2, "asymmetry": 0.03}, "C10": {"Vzz_1e21_V_per_m2": 0.7, "asymmetry": 0.54}, "C11": {"Vzz_1e21_V_per_m2": 2.87, "asymmetry": 0.19}, "C12": {"Vzz_1e21_V_per_m2": 2.19, "asymmetry": 0.72}, "C13": {"Vzz_1e21_V_per_m2": 2.74, "asymmetry": 0.15}, "C14": {"Vzz_1e21_V_per_m2": 3.19, "asymmetry": 0.24}, "C15": {"Vzz_1e21_V_per_m2": 2.96, "asymmetry": 0.09}, "C16": {"Vzz_1e21_V_per_m2": 2.65, "asymmetry": 0.21}, "N1": {"Vzz_1e21_V_per_m2": -9.03, "asymmetry": 0.58, "isotope": "14N", "quadrupole_coupling_size_MHz": 4.46, "highest_NQR_line_MHz": 3.99}, "N2": {"Vzz_1e21_V_per_m2": 7.1, "asymmetry": 0.78, "isotope": "14N", "quadrupole_coupling_size_MHz": 3.51, "highest_NQR_line_MHz": 3.32}, "N3": {"Vzz_1e21_V_per_m2": -9.47, "asymmetry": 0.51, "isotope": "14N", "quadrupole_coupling_size_MHz": 4.68, "highest_NQR_line_MHz": 4.11}, "H1": {"Vzz_1e21_V_per_m2": 2.84, "asymmetry": 0.06, "isotope": "2H", "quadrupole_coupling_size_MHz": 0.196, "highest_NQR_line_MHz": 0.15}, "H2": {"Vzz_1e21_V_per_m2": 2.8, "asymmetry": 0.04, "isotope": "2H", "quadrupole_coupling_size_MHz": 0.193, "highest_NQR_line_MHz": 0.147}, "H3": {"Vzz_1e21_V_per_m2": 2.84, "asymmetry": 0.07, "isotope": "2H", "quadrupole_coupling_size_MHz": 0.196, "highest_NQR_line_MHz": 0.15}, "H4": {"Vzz_1e21_V_per_m2": 2.79, "asymmetry": 0.07, "isotope": "2H", "quadrupole_coupling_size_MHz": 0.193, "highest_NQR_line_MHz": 0.148}, "H5": {"Vzz_1e21_V_per_m2": 2.77, "asymmetry": 0.03, "isotope": "2H", "quadrupole_coupling_size_MHz": 0.191, "highest_NQR_line_MHz": 0.145}, "H6": {"Vzz_1e21_V_per_m2": 2.84, "asymmetry": 0.06, "isotope": "2H", "quadrupole_coupling_size_MHz": 0.196, "highest_NQR_line_MHz": 0.15}, "H7": {"Vzz_1e21_V_per_m2": 2.85, "asymmetry": 0.07, "isotope": "2H", "quadrupole_coupling_size_MHz": 0.197, "highest_NQR_line_MHz": 0.151}, "H8": {"Vzz_1e21_V_per_m2": 2.79, "asymmetry": 0.07, "isotope": "2H", "quadrupole_coupling_size_MHz": 0.193, "highest_NQR_line_MHz": 0.148}, "H9": {"Vzz_1e21_V_per_m2": 2.88, "asymmetry": 0.05, "isotope": "2H", "quadrupole_coupling_size_MHz": 0.199, "highest_NQR_line_MHz": 0.152}, "H10": {"Vzz_1e21_V_per_m2": 2.79, "asymmetry": 0.06, "isotope": "2H", "quadrupole_coupling_size_MHz": 0.193, "highest_NQR_line_MHz": 0.147}, "H11": {"Vzz_1e21_V_per_m2": 2.88, "asymmetry": 0.07, "isotope": "2H", "quadrupole_coupling_size_MHz": 0.199, "highest_NQR_line_MHz": 0.153}, "H12": {"Vzz_1e21_V_per_m2": 2.73, "asymmetry": 0.03, "isotope": "2H", "quadrupole_coupling_size_MHz": 0.188, "highest_NQR_line_MHz": 0.143}, "H13": {"Vzz_1e21_V_per_m2": 2.77, "asymmetry": 0.06, "isotope": "2H", "quadrupole_coupling_size_MHz": 0.191, "highest_NQR_line_MHz": 0.146}, "H14": {"Vzz_1e21_V_per_m2": 2.88, "asymmetry": 0.07, "isotope": "2H", "quadrupole_coupling_size_MHz": 0.199, "highest_NQR_line_MHz": 0.153}, "H15": {"Vzz_1e21_V_per_m2": 2.92, "asymmetry": 0.05, "isotope": "2H", "quadrupole_coupling_size_MHz": 0.202, "highest_NQR_line_MHz": 0.154}, "Cl": {"Vzz_1e21_V_per_m2": 10.7, "asymmetry": 0.09, "Vzz_axis": "towards a neighbouring Ag", "isotope": "35Cl", "quadrupole_coupling_size_MHz": 21.1, "highest_NQR_line_MHz": 10.6}}}, "ground_state": {"method": "r²SCAN+rVV10", "program": "dft", "energy_above_hull_meV_per_atom": 253, "magnetic_order": "none"}, "notes_on_the_results": {"notes": ["By Löwdin's projections, Cl's p orbital along the axis of Vzz holds 1.78 electrons, and the two across it 1.95 each on average. These counts move charge from anions to cations, so they compare only between sites with like neighbours, and to about 0.03 electron. In our tests an imbalance of under 0.2 electron followed the gradient poorly.", "Where the asymmetry is near 1, Vzz's sign and axis say little.", "The remaining notes are on the crystal's structure and ground state.", "Its volume ends 6% smaller than in the measured structure from which it began. The calculation leaves out thermal and zero-point expansion."]}, "run_times": {"this_property": ["r²SCAN+rVV10 single point with electric field gradients (72 atoms, 60 k-points): 28 s on 16 vCPUs (AMD EPYC).", "r²SCAN+rVV10 single point (72 atoms, 60 k-points): 77 s on 16 vCPUs (Intel Xeon).", "Together these used 28 vCPU-minutes."]}}